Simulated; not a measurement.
{"formula": "Cu3B7O13Cl", "space_group": "F-43c", "property": "infrared spectrum", "method": {"name": "r²SCAN, from the harmonic vibrations at Γ and the Born charges, with those charges from Berry phases, and with the electronic permittivity in HSE06", "program": "dft", "known_error": "In our tests of r²SCAN on 200 measured infrared and Raman lines of 41 crystals, half of the frequencies were within 1.6% and nine in ten within 7%, soft ones worst, but no intensity was compared with a measurement; none of those tests was on a magnet."}, "notes": ["In our tests HSE06's electronic permittivity was 5% below the measured one in MnO, and 7 to 25% below PBEsol+U's in four oxides.", "By symmetry, the optical modes are 4A1 + 10E, seen in Raman spectra alone; 19T2, seen in both Raman and infrared spectra; and 6A2 + 18T1, seen in neither.", "Only a few kinds of bond are examined in naming a mode's motion, so it may also stretch others.", "The magnetic order has less symmetry than the atoms, and the modes are averaged over its domains, so any splitting that it causes is left out.", "The lines are at their harmonic, transverse frequencies, and a negative one is imaginary. Stability away from Γ wasn't calculated. Intensities are areas, averaged over directions and for a mole of the formula as it's written. A relative one has the largest as 100, and is null where symmetry forbids the line. Only the main shares of the kinetic energy are given.", "The remaining notes are on the crystal's structure and ground state.", "r²SCAN can choose the wrong magnetic order, or give one to a crystal that really has none."], "caution": "The crystal's structure or ground state is in some doubt; see the notes after the results.", "structure": {"cell": {"a": 11.924}, "sites": [["Cu", "24c", 0, 0.25, 0.25], ["B", "24d", 0.25, 0, 0], ["B", "32e", 0.0812, 0.0812, 0.0812], ["O", "8a", 0, 0, 0], ["O", "96h", 0.0172, 0.0995, 0.1804], ["Cl", "8b", 0.25, 0.25, 0.25]], "relaxed_in": "r²SCAN", "starting_structure": "a calculated one from the Materials Cloud three-dimensional crystals database, as copied in the data set Massive Atomic Diversity"}, "values": {"infrared_active_lines": 19, "strongest_line_cm-1": null, "as_calculated_for_the_unstable_structure": {"strongest_line_cm-1": 984, "its_intensity_km_per_mol": 7598, "total_intensity_km_per_mol": 21323, "highest_polar_longitudinal_frequency_cm-1": 1284, "lines": [{"frequency_cm-1": -43, "symmetry": "T2", "relative_intensity": 3, "raman_active": true, "kinetic_energy": "Cu 65%, Cl 33%"}, {"frequency_cm-1": 71, "symmetry": "E", "relative_intensity": null, "raman_active": true, "kinetic_energy": "Cu 98%"}, {"frequency_cm-1": 111, "symmetry": "T1", "relative_intensity": null, "raman_active": false, "kinetic_energy": "Cl 97%"}, {"frequency_cm-1": 142, "symmetry": "T2", "relative_intensity": 1, "raman_active": true, "kinetic_energy": "Cl 59%, Cu 31%"}, {"frequency_cm-1": 144, "symmetry": "A2", "relative_intensity": null, "raman_active": false, "kinetic_energy": "Cu 99%"}, {"frequency_cm-1": 185, "symmetry": "T1", "relative_intensity": null, "raman_active": false, "kinetic_energy": "Cu 67%, O 16%"}, {"frequency_cm-1": 199, "symmetry": "T2", "relative_intensity": 0, "raman_active": true, "kinetic_energy": "O 64%, Cu 19%, B 17%"}, {"frequency_cm-1": 200, "symmetry": "T1", "relative_intensity": null, "raman_active": false, "kinetic_energy": "Cu 72%, O 20%"}, {"frequency_cm-1": 224, "symmetry": "T2", "relative_intensity": 3, "raman_active": true, "kinetic_energy": "Cu 75%, O 20%"}, {"frequency_cm-1": 247, "symmetry": "E", "relative_intensity": null, "raman_active": true, "kinetic_energy": "O 82%, B 16%"}, {"frequency_cm-1": 248, "symmetry": "T2", "relative_intensity": 20, "raman_active": true, "kinetic_energy": "O 43%, Cu 35%, B 21%"}, {"frequency_cm-1": 272, "symmetry": "T1", "relative_intensity": null, "raman_active": false, "kinetic_energy": "O 57%, Cu 28%"}, {"frequency_cm-1": 299, "symmetry": "T2", "relative_intensity": 0, "raman_active": true, "kinetic_energy": "O 47%, B 28%, Cu 24%"}, {"frequency_cm-1": 336, "symmetry": "T1", "relative_intensity": null, "raman_active": false, "kinetic_energy": "O 72%, Cu 16%"}, {"frequency_cm-1": 354, "symmetry": "T1", "relative_intensity": null, "raman_active": false, "kinetic_energy": "O 92%"}, {"frequency_cm-1": 379, "symmetry": "A1", "relative_intensity": null, "raman_active": true, "kinetic_energy": "O 92%"}, {"frequency_cm-1": 382, "symmetry": "T2", "relative_intensity": 0, "raman_active": true, "kinetic_energy": "O 81%, B 17%"}, {"frequency_cm-1": 401, "symmetry": "T1", "relative_intensity": null, "raman_active": false, "kinetic_energy": "O 61%, B 36%", "motion": "stretches B–O"}, {"frequency_cm-1": 406, "symmetry": "A2", "relative_intensity": null, "raman_active": false, "kinetic_energy": "O 84%, B 16%"}, {"frequency_cm-1": 415, "symmetry": "E", "relative_intensity": null, "raman_active": true, "kinetic_energy": "O 88%"}, {"frequency_cm-1": 452, "symmetry": "T2", "relative_intensity": 9, "raman_active": true, "kinetic_energy": "O 82%"}, {"frequency_cm-1": 464, "symmetry": "E", "relative_intensity": null, "raman_active": true, "kinetic_energy": "O 87%"}, {"frequency_cm-1": 481, "symmetry": "T1", "relative_intensity": null, "raman_active": false, "kinetic_energy": "O 72%, B 25%"}, {"frequency_cm-1": 497, "symmetry": "T2", "relative_intensity": 13, "raman_active": true, "kinetic_energy": "O 69%, B 29%"}, {"frequency_cm-1": 519, "symmetry": "T1", "relative_intensity": null, "raman_active": false, "kinetic_energy": "O 75%, B 25%"}, {"frequency_cm-1": 562, "symmetry": "T1", "relative_intensity": null, "raman_active": false, "kinetic_energy": "O 73%, B 25%"}, {"frequency_cm-1": 581, "symmetry": "T2", "relative_intensity": 0, "raman_active": true, "kinetic_energy": "O 85%"}, {"frequency_cm-1": 599, "symmetry": "A2", "relative_intensity": null, "raman_active": false, "kinetic_energy": "O 77%, B 23%"}, {"frequency_cm-1": 605, "symmetry": "T1", "relative_intensity": null, "raman_active": false, "kinetic_energy": "O 65%, B 32%"}, {"frequency_cm-1": 615, "symmetry": "T2", "relative_intensity": 2, "raman_active": true, "kinetic_energy": "O 71%, B 27%"}, {"frequency_cm-1": 623, "symmetry": "E", "relative_intensity": null, "raman_active": true, "kinetic_energy": "O 77%, B 23%"}, {"frequency_cm-1": 643, "symmetry": "A1", "relative_intensity": null, "raman_active": true, "kinetic_energy": "O 67%, B 33%"}, {"frequency_cm-1": 682, "symmetry": "T2", "relative_intensity": 0, "raman_active": true, "kinetic_energy": "O 74%, B 26%"}, {"frequency_cm-1": 683, "symmetry": "T1", "relative_intensity": null, "raman_active": false, "kinetic_energy": "O 81%, B 19%"}, {"frequency_cm-1": 726, "symmetry": "A2", "relative_intensity": null, "raman_active": false, "kinetic_energy": "O 71%, B 29%"}, {"frequency_cm-1": 749, "symmetry": "E", "relative_intensity": null, "raman_active": true, "kinetic_energy": "O 94%"}, {"frequency_cm-1": 807, "symmetry": "T2", "relative_intensity": 0, "raman_active": true, "kinetic_energy": "O 83%, B 16%"}, {"frequency_cm-1": 823, "symmetry": "T1", "relative_intensity": null, "raman_active": false, "kinetic_energy": "O 87%"}, {"frequency_cm-1": 881, "symmetry": "E", "relative_intensity": null, "raman_active": true, "kinetic_energy": "O 90%"}, {"frequency_cm-1": 889, "symmetry": "A1", "relative_intensity": null, "raman_active": true, "kinetic_energy": "O 72%, B 28%"}, {"frequency_cm-1": 892, "symmetry": "T2", "relative_intensity": 22, "raman_active": true, "kinetic_energy": "O 73%, B 27%"}, {"frequency_cm-1": 930, "symmetry": "A2", "relative_intensity": null, "raman_active": false, "kinetic_energy": "B 76%, O 24%", "motion": "stretches B–O"}, {"frequency_cm-1": 970, "symmetry": "T1", "relative_intensity": null, "raman_active": false, "kinetic_energy": "O 92%", "motion": "stretches B–O"}, {"frequency_cm-1": 973, "symmetry": "T2", "relative_intensity": 19, "raman_active": true, "kinetic_energy": "B 62%, O 38%", "motion": "stretches B–O"}, {"frequency_cm-1": 980, "symmetry": "T1", "relative_intensity": null, "raman_active": false, "kinetic_energy": "B 54%, O 46%", "motion": "stretches B–O"}, {"frequency_cm-1": 984, "symmetry": "T2", "relative_intensity": 100, "raman_active": true, "kinetic_energy": "B 65%, O 35%", "motion": "stretches B–O"}, {"frequency_cm-1": 1007, "symmetry": "E", "relative_intensity": null, "raman_active": true, "kinetic_energy": "B 62%, O 38%", "motion": "stretches B–O"}, {"frequency_cm-1": 1055, "symmetry": "A1", "relative_intensity": null, "raman_active": true, "kinetic_energy": "O 68%, B 32%", "motion": "stretches B–O"}, {"frequency_cm-1": 1062, "symmetry": "T1", "relative_intensity": null, "raman_active": false, "kinetic_energy": "B 61%, O 38%", "motion": "stretches B–O"}, {"frequency_cm-1": 1063, "symmetry": "T2", "relative_intensity": 18, "raman_active": true, "kinetic_energy": "B 59%, O 41%", "motion": "stretches B–O"}, {"frequency_cm-1": 1114, "symmetry": "T2", "relative_intensity": 3, "raman_active": true, "kinetic_energy": "B 75%, O 25%", "motion": "stretches B–O"}, {"frequency_cm-1": 1165, "symmetry": "T1", "relative_intensity": null, "raman_active": false, "kinetic_energy": "B 75%, O 25%", "motion": "stretches B–O"}, {"frequency_cm-1": 1172, "symmetry": "E", "relative_intensity": null, "raman_active": true, "kinetic_energy": "B 90%", "motion": "stretches B–O"}, {"frequency_cm-1": 1175, "symmetry": "A2", "relative_intensity": null, "raman_active": false, "kinetic_energy": "B 57%, O 43%", "motion": "stretches B–O"}, {"frequency_cm-1": 1184, "symmetry": "T2", "relative_intensity": 65, "raman_active": true, "kinetic_energy": "B 80%, O 20%", "motion": "stretches B–O"}, {"frequency_cm-1": 1243, "symmetry": "E", "relative_intensity": null, "raman_active": true, "kinetic_energy": "B 67%, O 33%", "motion": "stretches B–O"}, {"frequency_cm-1": 1260, "symmetry": "T1", "relative_intensity": null, "raman_active": false, "kinetic_energy": "B 74%, O 26%", "motion": "stretches B–O"}]}}, "ground_state": {"method": "r²SCAN", "program": "dft", "energy_above_hull_meV_per_atom": 0, "magnetic_order": "antiferromagnetic"}, "notes_on_the_results": {"notes": ["No line or strength counts as a value, since the structure is unstable.", "The Born charges, as means over directions and each element's atoms, are 2.22 for Cu, 2.55 for B, −1.78 for O and −1.35 for Cl. A line's dipole needn't follow from the mean Born charges, since their principal values run from −2.22 to −1.02 for O.", "An imaginary frequency means that in r²SCAN the crystal would distort along that vibration. Moving the atoms along the vibration at 43i cm⁻¹ would lower the space group to R3c or Iba2, or further, depending on how its components are combined.", "The remaining notes are on the crystal's structure and ground state.", "Without a U, the gap in r²SCAN of a compound with moments on an open d shell can be several times too narrow."]}, "run_times": {"this_property": ["r²SCAN finite-difference Γ-point phonons with their ground state (48 atoms, 4×4×4 k-mesh, spin-polarised): 47 min on 16 vCPUs (AMD EPYC).", "r²SCAN single point with Berry-phase polarisation, 49 runs (48 atoms, 5×5×5 k-mesh, spin-polarised): 43 s to 3.2 min each on 16 vCPUs, summing to 92 min.", "HSE06 single point (48 atoms, 3×3×3 k-mesh, spin-polarised): 1.9 min on 16 vCPUs (AMD EPYC).", "HSE06 DFPT permittivity and Born charges with their ground state (48 atoms, 3×3×3 k-mesh, further k-points of its own for the field's response, spin-polarised): 11 min on 32 vCPUs (Intel Xeon).", "Together these used 44 vCPU-hours."]}}